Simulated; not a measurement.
{"formula": "La3AgSiSe7", "space_group": "P6_3", "property": "point defect", "of": {"defect": "Al on Si's site"}, "method": {"name": "r²SCAN supercell at one k-point, searched from several starting structures in PBEsol, corrected for its size, and set against HSE06's band edges", "program": "VASP 6.6.1, with our DFT code for the band edges and the permittivity, and pydefect 0.10.1 for the correction", "known_error": "Twenty-four acceptors' levels were 0.26 eV from measured ones on average, and mostly too deep, and localised holes were up to 0.8 eV too deep; formation energies were 0.5 eV off for Schottky and Frenkel pairs, nearly all in halides, and a like calculation of neutral oxygen vacancies was 0.8 eV off."}, "notes": ["Charges from +1 to −1 were calculated, in a supercell of 48 atoms whose images lie 10.9 Å apart. There, at one mean-value k-point, away from Γ, VASP relaxed ten defect structures with PBEsol, and then, with r²SCAN, the best at each charge that the defect held. A relaxation stops, often at its first step in the second functional, once it is predicted to gain under 4 meV more in the first or 8 meV in the second, and that gain is counted. One that runs out of steps may have up to 50 meV left. The size correction (after Kumagai and Oba) uses a static permittivity of 15.5 to 16.1 by axis.", "Only the nearest neighbours are listed, so longer bonds may be left out.", "The remaining notes are on the crystal's structure and ground state.", "r²SCAN puts Cu's and Ag's filled d levels too high, so such a compound's gap is typically 0.6 to 1.1 eV too narrow, and can close."], "caution": "Some of these results are doubtful; see the notes after them.", "values": {"host_band_gap_eV": 2.36, "stable_charges": [0, -1], "further_charges_may_be_stable": true, "transition_levels": [{"charges": "0/-1", "above_valence_band_eV": 0.22, "below_conduction_band_eV": 2.14}], "formation_energy_with_fermi_level_at_valence_band_top_eV": {"+1": 0.7, "0": 0.6, "-1": 0.82}, "formation_energy_with_fermi_level_in_mid_gap_eV": -0.36, "growth_for_these_energies": {"favours_the_defect": "most", "chemical_potentials_from_elements_at_0_K_eV": {"Al": -2.09, "Si": -1.44}, "in_equilibrium_with": ["solid LaAgSe₂ (structure by analogy)", "solid La₁₀Se₁₉ from the Materials Project", "solid AgAlSe₂ from the Materials Project", "solid La₉Al₅Se₂₁ from the Materials Project"]}, "unpaired_electrons": {"0": 1, "-1": 0}}, "structure": {"cell": {"a": 10.9, "c": 6.103}, "sites": [["Ag", "2a", 0, 0, 0], ["La", "6c", 0.1247, 0.3578, 0.4606], ["Si", "2b", "1/3", "2/3", 0.8696], ["Se", "2b", "1/3", "2/3", 0.2381], ["Se", "6c", 0.0916, 0.266, 0.9745], ["Se", "6c", 0.1125, 0.5884, 0.7249]], "relaxed_in": "r²SCAN", "starting_structure": "a measured one from the Crystallography Open Database"}, "ground_state": {"method": "r²SCAN", "program": "our DFT code", "energy_above_hull_meV_per_atom": 0, "magnetic_order": "none"}, "notes_on_the_results": {"notes": ["Aligned by the mean electrostatic potential, HSE06's valence-band top lies 0.27 eV below r²SCAN's, and its conduction-band bottom 0.13 eV above r²SCAN's, whose gap is 1.96 eV with the supercell's settings. Unless it is said below, a deep level stays put while those edges move, so its depth changes by that edge's shift.", "At the level (0/−1) the hole is localised on a pair of Se that were 3.74 Å apart, though it is at the point of spreading. Its energy is taken from the orbital that it empties, in the distorted cell with that orbital filled, since r²SCAN would spread it out, and moves with the valence-band top from r²SCAN to HSE06. In our tests holes that spread this far over their neighbours came out 0.2 to 0.3 eV too deep in a cell of the usual size. So this acceptor may really be shallow. It isn't known whether the defect can turn positive, since no starting structure put a second hole into the first one's distortion.", "At a charge of −1, it has 4 Se at 2.34 to 2.40 Å, where Si had 4 Se at 2.25 to 2.29 Å. At a charge of 0 the defect has the localised hole. It is shared by two Se, which close from 3.74 to 3.39 Å and hold 30% and 14% of its orbital.", "At a charge of +1 it or the atoms near it can rearrange, but the best such structure that was found misses being stable by 0.10 eV where it comes nearest: it has 4 Se at 2.30 to 2.58 Å, where Si had 4 Se at 2.25 to 2.29 Å, and lies 0.5 Å off the site, and one Se atom has moved 1.2 Å off its site, and two Se have formed a bond of 2.48 Å.", "The following capture's numbers are only for information, and aren't settled, since the carrier is loosely trapped, and in GaN such a one's emission came out 0.8 eV too low. At a charge of 0 the defect can capture an electron from the conduction-band bottom, which frees 2.14 eV. The atoms then move, by 4.1 amu^½ Å in mass-weighted distance, and give 0.44 eV to phonons, so the emission peaks at 1.71 eV. Of that relaxation, 0.11 eV is the correction for the cell's size, mostly for the ions' polarisation beyond it. The motion and its forces are only those within the cell. By the forces that set off that motion, the phonons' mean energy is 17 meV, and so the Huang–Rhys factor is 25. That makes the band 0.20 eV wide at half its height in the cold, and 0.36 eV at 300 K. The two states' parabolas cross 1.7 eV up, which is the classical barrier to capture without light. Any error in HSE06's gap passes into these energies.", "Much of the conduction-band bottom lies on La, whose 4f levels r²SCAN misplaces, so the defect's levels are less sure than usual.", "With the Fermi level less than 1.54 eV below the conduction-band bottom its energy is below zero, so it would form until it had pushed the Fermi level back.", "The remaining notes are on the crystal's structure and ground state.", "Its volume ends 8% larger than in the measured structure from which it began, which is beyond the usual error."]}, "run_times": {"this_property": ["Our DFT code, r²SCAN single point (24 atoms, 36 k-points): 45 s on 4 vCPUs (Intel Xeon).", "Our DFT code, HSE06 single point with band energies (24 atoms, 36 k-points, bands at 2 k-points): 6.8 min on 32 vCPUs (Intel Xeon).", "Our DFT code, r²SCAN single point with band energies (24 atoms, 45 k-points, bands at 4 k-points): 52 s on 4 vCPUs (Intel Xeon).", "Our DFT code, r²SCAN DFPT Γ-point phonons, permittivity and Born charges with their ground state (24 atoms, 45 k-points, further k-points of its own for the field's response): 3.1 min on 16 vCPUs (AMD EPYC).", "pydefect, finite-size charge corrections, 15 runs: 1 to 4 s each on 4 vCPUs (AMD EPYC), summing to 35 s.", "Its runs, timed or not, include those on the perfect crystal, and any on an element, but not those behind its hull of competing phases."]}}